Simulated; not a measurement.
{"formula": "V3NiRu2", "space_group": "Cmmm", "property": "Bader charges", "method": {"name": "r²SCAN, with Bader's analysis of the density", "program": "our DFT code", "known_error": "In our tests on over 100 crystals, our DFT code's and VASP's mean charges of an element differed by 0.01 e in the median, and by about 0.3 e at most, in perchlorates, where our DFT code's match a calculation with all the electrons."}, "notes": ["Sites are numbered by element in the order of the structure's list, and are given only where an element's atoms differ by 0.05 e or more.", "A Bader charge is not an oxidation state: in a salt it's usually smaller, and in an alloy it also counts how the atoms share the space.", "Our own script averages the atoms' charges, and gives any maximum of the density on a bond between two like atoms of a non-metal or metalloid to those atoms.", "Electrons between the atoms, as in an electride, count as an atom's unless the density has a maximum there.", "The remaining notes are on the crystal's structure and ground state.", "r²SCAN can give a metal moments that are too large, or that the real one lacks, and can choose the wrong order."], "values": {"mean_charges_e": {"V": 1.05, "Ni": -0.91, "Ru": -1.12}, "charges_of_unlike_sites_e": {"V1": 1.11, "V2": 1.02, "Ru1": -1.1, "Ru2": -1.05, "Ru3": -1.16}, "mean_basin_volumes_Å3": {"V": 9.7, "Ni": 13.6, "Ru": 17.7}}, "structure": {"cell": {"a": 4.186, "b": 12.789, "c": 5.823}, "sites": [["V", "4k", 0, 0, 0.2598], ["V", "8n", 0, 0.324, 0.2271], ["Ni", "4i", 0, 0.1428, 0], ["Ru", "2b", 0.5, 0, 0], ["Ru", "2c", 0.5, 0, 0.5], ["Ru", "4j", 0, 0.1672, 0.5]], "relaxed_in": "r²SCAN", "starting_structure": "a calculated one from the Alexandria database"}, "ground_state": {"method": "r²SCAN", "program": "our DFT code", "energy_above_hull_meV_per_atom": 79, "magnetic_order": "antiferromagnetic"}, "run_times": {"this_property": ["Our DFT code, r²SCAN single point with Bader charges (24 atoms, 288 k-points, spin-polarised): 55 s on 16 vCPUs (AMD EPYC)."]}}